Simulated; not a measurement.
{"formula": "LiCrHfS4", "space_group": "Imma", "property": "relaxed structure and formation energy", "method": {"name": "r²SCAN", "program": "dft", "known_error": "On compounds other than oxides and halides in our tests, it missed measured formation enthalpies by 0.06 eV per atom and volumes by 1.6% on average. Its competing phases and elements may have used any of our builds. Put on one zero, their energies agreed within 0.13 meV per atom in nine of ten, but about one magnetic run in fifty ended in another state."}, "notes": ["A learned potential took the relaxation's first steps, and DFT finished it. No distortion of lower symmetry was looked for, except any that an order of spins or orbitals brings, so the crystal may be unstable against one.", "The values with spin–orbit coupling rest on a further run, with no atom moved and the spins started along c. All the others leave it out.", "The hull is built from a list of measured and predicted phases of these elements, in the same method. Most of those were relaxed by a learned potential and then loosely by DFT, which in a few left the potential's cell as it was.", "In our tests the cohesive energies of 22 transition metals missed by 0.4 eV per atom on average, and a compound carries its elements' errors in proportion.", "A label such as S1 counts that element's sites, in the structure's order.", "Our list of phases has no other structure of this formula, so none was compared.", "Its gap is called direct or indirect in the zone of the magnetic cell, which is twice as large as the crystal's primitive cell and folds its bands.", "r²SCAN can choose the wrong magnetic order, or give one to a crystal that really has none."], "caution": "Some of these results are doubtful; see the notes after them.", "structure": {"cell": {"a": 7.257, "b": 7.384, "c": 10.22}, "sites": [["Li", "4e", 0, 0.25, 0.633], ["Cr", "4c", 0.25, 0.25, 0.25], ["Hf", "4a", 0, 0, 0], ["S", "8h", 0, 0.0285, 0.2472], ["S", "8i", 0.241, 0.25, 0.01]], "relaxed_in": "r²SCAN", "before_relaxation": {"source": "a calculated one from the Alexandria database", "space_group": "Imma", "cell": {"a": 7.295, "b": 7.4, "c": 10.194}, "sites": [["Li", "4e", 0, 0.25, 0.6331], ["Cr", "4c", 0.25, 0.25, 0.25], ["Hf", "4a", 0, 0, 0], ["S", "8h", 0, 0.0306, 0.2484], ["S", "8i", 0.2404, 0.25, 0.0097]]}}, "values": {"formation_energy_eV_per_atom": -1.513, "energy_above_hull_meV_per_atom": 3, "cohesive_energy_eV_per_atom": 4.83, "band_gap_eV": 1.61, "gap_is_direct": true, "least_direct_gap_eV": 1.61, "density_g_per_cm3": 4.43, "volume_Å3_per_atom": 19.56, "magnetic_order": "antiferromagnetic", "kind_of_order_is_decided_in_this_method": true, "net_moment_μB_per_formula_unit": 0.0, "formation_energy_with_spin_orbit_eV_per_atom": -1.511, "band_gap_with_spin_orbit_eV": 1.57, "dimensions_of_bonding": 3, "is_polar": false, "nearest_neighbours_Å": {"Li–S": 2.38, "Cr–S": 2.44, "Hf–S": 2.54}, "neighbours": {"Li": "4 S (2 at 2.38 and 2 at 2.39 Å) [LiS₄ tetrahedron, angles 104 to 118°]", "Cr": "6 S (4 at 2.44 and 2 at 2.45 Å) [CrS₆ octahedron, angles 84 to 96°]", "Hf": "6 S (2 at 2.54 and 4 at 2.55 Å) [HfS₆ octahedron, angles 84 to 96°]", "S1": "1 Li at 2.39 Å, 2 Cr at 2.44 Å and 1 Hf at 2.54 Å", "S2": "1 Li at 2.38 Å, 1 Cr at 2.45 Å and 2 Hf at 2.55 Å"}, "shortest_distances_of_other_pairs_Å": {"Cr–Cr": 3.63, "Cr–Hf": 3.64, "Hf–Hf": 3.69}, "lowest_mixture_of_other_formulas": [{"formula": "LiCrS2", "space_group": "P-3m1", "share_of_atoms": 0.571, "formation_energy_eV_per_atom": -1.299, "structure_is_from": "the Materials Project"}, {"formula": "HfS2", "space_group": "P-3m1", "share_of_atoms": 0.429, "formation_energy_eV_per_atom": -1.804, "structure_is_from": "the Materials Project"}], "energy_above_that_mixture_meV_per_atom": 3}, "notes_on_the_results": {"notes": ["Through its 4 S, Li shares corners with 6 Cr and 6 Hf. Through its 6 S, Cr shares edges with 2 Cr and 4 Hf, and corners with 6 Li. Through its 6 S, Hf shares edges with 4 Cr and 2 Hf, and corners with 6 Li.", "The formation energy is relative to bcc Li, antiferromagnetic bcc Cr, hcp Hf and orthorhombic S₈.", "The relaxed crystal is itself among the listed phases, one from Alexandria.", "Without a U, the gap in r²SCAN of a compound with moments on an open d shell can be several times too narrow."]}, "run_times": {"relaxation_and_ground_state": ["The learned potential PET-OMat, first guess at the structure, which DFT may not use (14 atoms): 10 s on 4 vCPUs (Intel Xeon).", "r²SCAN single point, 9 runs: from 6 s (14 atoms, 45 k-points, light settings) to 58 s (28 atoms, 24 k-points, spin-polarised, light settings) on 4 vCPUs (Intel Xeon), summing to 3.8 min.", "r²SCAN single point, 7 runs (spin-polarised): from 8 s (14 atoms, 5×5×5 k-mesh) to 36 s (28 atoms, 72 k-points) on 16 vCPUs, summing to 2.0 min.", "r²SCAN relaxation (14 atoms, 48 k-points, spin-polarised, 6 steps): 10 s on 16 vCPUs (Intel Xeon).", "r²SCAN single point with band energies, 4 runs (28 atoms, spin-polarised): from 21 s (18 k-points, bands at 12 k-points) to 63 s (72 k-points, bands at 42 k-points) on 16 vCPUs (Intel Xeon), summing to 2.7 min.", "r²SCAN+SOC single point with band energies (28 atoms, 18 k-points, bands at 12 k-points): 67 s on 16 vCPUs (Intel Xeon).", "Together these used 1.9 vCPU-hours."]}}